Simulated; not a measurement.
{"formula": "BaMo2(P2O7)2", "space_group": "C2/c", "property": "Bader charges", "method": {"name": "r²SCAN+U (U = 2.7 eV on Mo), with Bader's analysis of the density", "program": "our DFT code", "known_error": "In our tests on over 100 crystals, our DFT code's and VASP's mean charges of an element differed by 0.01 e in the median, and by about 0.3 e at most, in perchlorates, where our DFT code's match a calculation with all the electrons."}, "notes": ["Sites are numbered by element in the order of the structure's list, and are given only where an element's atoms differ by 0.05 e or more.", "A Bader charge is not an oxidation state: in a salt it's usually smaller, and in an alloy it also counts how the atoms share the space.", "Our own script averages the atoms' charges, and gives any maximum of the density on a bond between two like atoms of a non-metal or metalloid to those atoms.", "The remaining notes are on the crystal's structure and ground state.", "The gap in r²SCAN+U may be too narrow, but a U on Mo or W can also open a gap in a crystal that is really a metal.", "r²SCAN+U can choose the wrong magnetic order, or give one to a crystal that really has none."], "caution": "The crystal's structure or ground state is in some doubt; see the notes after the results.", "structure": {"cell": {"a": 10.884, "b": 10.68, "c": 9.871, "beta": 103.68}, "sites": [["Ba", "4c", 0.25, 0.25, 0], ["Mo", "4a", 0, 0, 0], ["Mo", "4e", 0, 0.4507, 0.25], ["P", "8f", 0.055, 0.3086, 0.5588], ["P", "8f", 0.2239, 0.0454, 0.301], ["O", "8f", 0.0154, 0.1783, 0.5937], ["O", "8f", 0.0379, 0.402, 0.9018], ["O", "8f", 0.0632, 0.3193, 0.4093], ["O", "8f", 0.1342, 0.0859, 0.1659], ["O", "8f", 0.1622, 0.0131, 0.4182], ["O", "8f", 0.1851, 0.4405, 0.2125], ["O", "8f", 0.1917, 0.3291, 0.6609]], "relaxed_in": "r²SCAN+U (U = 2.7 eV on Mo)", "starting_structure": "a measured one from the Crystallography Open Database"}, "values": {"mean_charges_e": {"Ba": 1.72, "Mo": 2.13, "P": 3.88, "O": -1.54}, "charges_of_unlike_sites_e": {"O1": -1.52, "O2": -1.53, "O3": -1.51, "O4": -1.53, "O5": -1.53, "O6": -1.52, "O7": -1.61}, "mean_basin_volumes_Å3": {"Ba": 24.7, "Mo": 12.8, "P": 2.8, "O": 15.5}}, "ground_state": {"method": "r²SCAN+U", "program": "our DFT code", "energy_above_hull_meV_per_atom": 0, "magnetic_order": "ferrimagnetic", "kind_of_order_is_decided_in_this_method": false}, "notes_on_the_results": {"notes": ["The remaining notes are on the crystal's structure and ground state.", "The magnetic order is undecided, since the lowest states are too close to rank with confidence.", "The gap depends on the order: in r²SCAN+U and on the same k-points, another state, with opposed spins and no net moment, has a gap that is 0.08 eV wider."]}, "run_times": {"this_property": ["Our DFT code, r²SCAN+U single point with Bader charges (42 atoms, 96 k-points, spin-polarised): 2.2 min on 16 vCPUs (AMD EPYC)."]}}